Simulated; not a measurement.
{"formula": "TiPd8Sb2", "space_group": "Immm", "property": "orbital make-up of the electronic states", "method": {"name": "r²SCAN, with Löwdin's projections of the states", "program": "our DFT code", "known_error": "In our tests on 61 crystals, our DFT code and VASP agreed within 0.05 eV on a centre and 1 point on a share nine times in ten, but another choice of orbitals often changes a share by 10 to 60% of itself, and typically moves a centre by 0.1 eV, or by 0.3 for an early metal's d and 0.7 for a metal's p."}, "notes": ["Our DFT code projects the states on free atoms' orbitals, made orthogonal by Löwdin's method, and our own script averages over energy, so counts and shares are approximate.", "A shell's centre is the mean energy of the middle 80% of its filled states, over all its element's atoms, and its marks are the means around their 10% and 90% points. Its count includes its share of the bonds, so a formally empty shell has one too.", "Energies are from the Fermi level, and states are counted down to −12 eV, or −17 for Ti 3d, Sb 5s and Sb 5p. A shell may have gaps between its marks, so its centre is a mean and needn't be a level. Weight in a distant band can pull a mark far out, and the centre too.", "Densities of states are of both spins, and are converged to about 5%, except beside narrow peaks and in dips. Those at the Fermi level are averaged over about 0.1 eV, so beside a steep edge they take in its tail.", "The rest of the states lies in shells that aren't named, such as most elements' outer s, or in no orbital, as between the atoms. Most metals' empty p shells aren't projected on, so their neighbours' counts and shares take in part of that weight.", "These states are calculated without spin–orbit coupling, which would split Sb 5p."], "values": {"filled_shells": {"Ti 3d": {"electrons_per_atom": 2.6, "centre_eV": -2.7, "lower_mark_eV": -5.0, "upper_mark_eV": -0.5}, "Pd 4d": {"electrons_per_atom": 9.3, "centre_eV": -3.37, "lower_mark_eV": -5.3, "upper_mark_eV": -1.6}, "Sb 5s": {"electrons_per_atom": 1.6, "centre_eV": -10.44, "lower_mark_eV": -11.6, "upper_mark_eV": -3.0}, "Sb 5p": {"electrons_per_atom": 3.3, "centre_eV": -4.58, "lower_mark_eV": -6.5, "upper_mark_eV": -1.0}}, "states_at_the_fermi_level_per_eV_per_atom": 0.3, "mean_states_per_eV_per_atom_in_ranges_from_the_fermi_level": {"−1.5 to 0 eV": 0.53, "−0.3 to 0 eV": 0.28, "0 to 0.3 eV": 0.52, "0 to 1.5 eV": 0.72}, "shares_at_the_fermi_level_percent": {"Pd 4d": 43, "Sb 5p": 23, "Ti 3d": 18, "Sb 5s": 3, "the rest": 14}, "states_at_the_fermi_level_per_eV_per_atom_of_its_element": {"Ti 3d": 0.58, "Pd 4d": 0.18, "Sb 5s": 0.042, "Sb 5p": 0.38}}, "structure": {"cell": {"a": 3.989, "b": 7.489, "c": 12.148}, "sites": [["Ti", "2a", 0, 0, 0], ["Pd", "4h", 0, 0.222, 0.5], ["Pd", "4j", 0.5, 0, 0.1451], ["Pd", "8l", 0, 0.2594, 0.1633], ["Sb", "4i", 0, 0, 0.3268]], "relaxed_in": "r²SCAN", "starting_structure": "a calculated one from the Alexandria database"}, "ground_state": {"method": "r²SCAN", "program": "our DFT code", "energy_above_hull_meV_per_atom": 30, "magnetic_order": "none"}, "notes_on_the_results": {"notes": ["Within 1.5 eV of the Fermi level the density of states, per eV and atom and averaged over about 0.1 eV, is highest (1.11) at +1.20 eV. Within 1.5 eV of the Fermi level it is lowest (0.26) at −0.10 eV."]}, "run_times": {"this_property": ["Our DFT code, r²SCAN single point with density of states (11 atoms, 10×10×10 k-mesh, 19×19×19 k-mesh for the density of states): 95 s on 16 vCPUs (AMD EPYC)."]}}